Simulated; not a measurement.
{"material": "amorphous Al₄₀Hf₃₁Nb₂₉ oxide", "nominal_atomic_percent": {"Al": 13.58, "Hf": 10.53, "Nb": 9.85, "O": 66.04}, "how_its_cells_were_made": "The learned potential PET-MAD-S 1.6 cooled 6 melts of about 102 atoms (starting temperature 4100 to 4300 K) at 90 to 95 K/ps, with its pressure corrected to DFT's, to 45% of their starting temperature, and then to 300 K in a few ps. VASP, in r²SCAN+rVV10 without spin, then relaxed each glass's atoms and volume at 0 K. Springs kept the hot anions from pairing. So fast a quench leaves more disorder than a real glass has, and the composition may really crystallise or unmix.", "cell": "Number 5 of 6. One cell's values scatter about the glass's.", "atoms_in_the_cell": {"Al": 14, "Hf": 11, "Nb": 10, "O": 68}, "structure": {"method": "A learned potential's quench, last relaxed in r²SCAN+rVV10 by our DFT code.", "cubic_cell_side_angstrom": 10.835, "positions_angstrom": {"Al": [[1.05, 7.73, 5.14], [6.56, 0.51, 4.22], [10.44, 9.18, 7.46], [7.51, 8.76, 7.61], [5.44, 7.31, 1.3], [9.53, 0.86, 8.03], [6.31, 5.16, 3.63], [7.62, 6.38, 9.38], [5.18, 0.13, 7.05], [6.15, 4.56, 0.68], [1.13, 3.85, 2.48], [9.97, 7.77, 10.27], [6.27, 9.34, 9.98], [8.93, 8.38, 4.81]], "Hf": [[10.71, 1.3, 0.84], [2.73, 8.07, 0.09], [2.19, 0.4, 8.68], [0.92, 6.09, 7.8], [10.34, 4.76, 0.12], [0.33, 8.48, 2.11], [5.67, 8.5, 4.52], [2.94, 2.82, 10.73], [3.69, 3.15, 7.36], [3.46, 8.34, 7.74], [5.79, 6.04, 6.69]], "Nb": [[0.83, 2.79, 6.12], [10.09, 5.48, 4.21], [8.05, 9.58, 1.74], [8.1, 3.03, 5.3], [1.34, 0.27, 3.64], [4.16, 5.56, 9.63], [4.0, 2.43, 3.31], [2.97, 4.88, 4.69], [6.89, 3.13, 8.18], [7.83, 1.65, 0.15]], "O": [[3.55, 10.35, 7.34], [2.87, 4.12, 2.78], [2.52, 6.78, 9.07], [3.84, 6.43, 0.53], [7.45, 6.79, 7.6], [6.89, 4.13, 6.34], [3.65, 1.78, 9.18], [5.54, 10.52, 5.38], [1.33, 3.97, 0.63], [1.36, 9.34, 4.2], [0.32, 7.05, 3.55], [3.05, 2.85, 5.18], [0.4, 10.57, 2.03], [9.3, 1.05, 9.8], [10.54, 2.29, 7.43], [4.1, 4.96, 6.31], [10.4, 4.85, 2.35], [10.51, 7.79, 8.58], [7.78, 4.17, 3.83], [6.18, 5.92, 10.35], [6.14, 5.69, 2.0], [5.72, 1.84, 3.49], [9.3, 9.03, 3.19], [7.01, 3.09, 0.98], [4.85, 6.89, 8.38], [6.04, 9.8, 8.18], [4.9, 7.98, 2.85], [7.62, 8.28, 9.46], [8.85, 10.0, 7.65], [5.3, 4.34, 8.33], [0.07, 6.19, 5.9], [1.76, 7.95, 6.84], [9.01, 6.31, 10.55], [7.48, 8.71, 5.73], [7.87, 4.41, 9.05], [2.23, 8.86, 1.73], [1.74, 4.44, 6.74], [10.34, 8.66, 5.79], [9.54, 2.98, 0.44], [7.11, 8.11, 1.28], [2.88, 4.23, 9.07], [6.2, 6.47, 4.77], [0.49, 1.25, 4.98], [1.43, 1.27, 10.42], [0.63, 7.27, 0.39], [3.12, 0.71, 3.72], [8.72, 6.67, 4.33], [6.64, 1.8, 9.48], [8.16, 2.02, 7.21], [8.78, 0.72, 1.6], [9.81, 3.78, 5.44], [3.73, 1.98, 1.52], [6.83, 9.94, 3.23], [4.88, 8.59, 10.78], [1.05, 4.22, 4.31], [9.67, 9.04, 0.62], [2.14, 1.83, 7.19], [4.86, 4.23, 3.98], [6.98, 10.59, 0.24], [4.59, 4.03, 0.07], [4.68, 7.92, 6.18], [0.04, 4.97, 9.08], [0.35, 10.68, 8.0], [5.29, 1.91, 7.08], [2.53, 6.63, 4.69], [2.54, 9.38, 9.43], [8.05, 1.3, 4.66], [0.81, 2.1, 2.44]]}}, "density": {"method": "The volume that VASP's r²SCAN+rVV10 gave after the learned potential's quench.", "known_error": "It was 4% from the measured density (root mean square) in 45 oxide glasses and dense films.", "g_per_cm3": 5.69}, "thermal_conductivity": {"method": "Calculated by the harmonic theory of Allen and Feldman, in r²SCAN+rVV10 without spin, by our plane-wave PAW DFT code. That relaxed the cell's atoms again at its volume, to 0.003 eV/Å, and found its force constants by perturbation theory, at 500 eV and Γ. They were interpolated to 4×4×4 wavevectors, with the long-ranged forces of the Born charges. A mode's diffusivity sums its couplings to the others by the heat flux, and we gave that sum's delta function a Gaussian's standard deviation of 1.3 meV, which is four spacings of the lower half of the modes. The modes have Bose–Einstein statistics, and the structure is frozen at every temperature. Anharmonicity, the long free paths of sound waves, any electrons' heat and a film's interfaces are left out.", "known_error": "It usually reads low, and it failed its check on films. For about 55 bulk oxide glasses at room temperature, it gave a median 0.8 of the measured value, and 0.65 to 1.1 for eight in ten. About a quarter of those were measured as diffusivities, which we multiplied by our own heat capacities. For 19 oxide and nitride films the median was 0.8 too, but that range was 0.5 to 1.6, and it predicted the changes between one laboratory's films no better than assuming none. In–Zn and In–Ga–Zn oxides read 0.45 to 0.75, and no oxide of Hf or Zr could be checked. Other temperatures are nearly unchecked, and the cold values can be much lower still, as Si₃N₄'s was at 100 K.", "at_300_k_w_per_m_k": 0.835, "along_x_y_and_z_at_300_k_w_per_m_k": [0.776, 0.902, 0.827], "by_temperature_w_per_m_k": {"100 K": 0.373, "150 K": 0.538, "200 K": 0.666, "250 K": 0.763, "300 K": 0.835, "400 K": 0.93, "500 K": 0.985, "600 K": 1.02}}, "dielectric_response": {"method": "Perturbation theory in r²SCAN+rVV10 by our DFT code, on a shifted 2×2×2 mesh, with the ions' part from the harmonic modes at Γ. One soft mode can dominate that part in a cell.", "known_error": "These weren't themselves checked against measurements. In 356 oxide cells both constants were a median 2% above those of a method in VASP, whose static constant erred by about 25% against measured oxides. That one was 1.6 to 1.8 times too high for five of nine films with much La or Zr, and only 0.4 to 0.6 of the four highest measured constants, those of Nb₂O₅, SrTa₂O₆, LaLuO₃ and a bismuth borate.", "electronic_dielectric_constant": 3.89, "static_dielectric_constant": 14.3, "mean_born_charges_e": {"Al": 3.1, "Hf": 4.92, "Nb": 5.45, "O": -2.24}}, "run_times": ["r²SCAN+rVV10 relaxation, perturbation theory with a field and Allen–Feldman sums in our DFT code (103 atoms): 671 s on 16 vCPUs (AMD EPYC)."]}